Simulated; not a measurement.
{"formula": "SrCaPdO3", "space_group": "Imm2", "property": "band gap", "method": {"name": "HSE06, without phonons or spin–orbit coupling, but for the values that name the coupling", "program": "dft", "known_error": "We have no test on such crystals, and in our tests on nine compounds of Pd, Pt or Ir without moments, none an oxide, fluoride or chloride, HSE06 missed the measured gap by 0.3 eV on average, either way."}, "notes": ["Coordinates of k are in the reciprocal axes of the conventional cell."], "structure": {"cell": {"a": 3.411, "b": 3.954, "c": 12.533}, "sites": [["Sr", "2a", 0, 0, 0], ["Ca", "2a", 0, 0, 0.2967], ["Pd", "2a", 0, 0, 0.6473], ["O", "2a", 0, 0, 0.4823], ["O", "2a", 0, 0, 0.8085], ["O", "2b", 0, 0.5, 0.6619]], "relaxed_in": "r²SCAN", "starting_structure": "a calculated one, made by putting other elements into a structure from the Materials Project or the Crystallography Open Database and relaxing it with the learned potential PET-OMat"}, "values": {"band_gap_eV": 2.16, "gap_type": "indirect", "valence_top_at": "zone-boundary point k = (0, 0.5, 0.5)", "conduction_bottom_at": "Γ", "least_direct_gap_eV": 2.41, "least_direct_gap_at": "zone-boundary point k = (0, 0, 1)", "band_gap_with_spin_orbit_eV": 2.15}, "ground_state": {"method": "r²SCAN", "program": "dft", "energy_above_hull_meV_per_atom": 38, "band_gap_eV": 0.69, "magnetic_order": "none"}, "notes_on_the_results": {"notes": ["The gap with spin–orbit coupling is HSE06's, less the 0.01 eV that the coupling takes from the gap in r²SCAN on this structure."]}, "run_times": {"this_property": ["HSE06 single point with band energies (6 atoms, 243 k-points, bands at 5 k-points): 31 s on 16 vCPUs (AMD EPYC).", "r²SCAN+SOC single point with band energies (6 atoms, 200 k-points, with a search for the band edges over many further k-points): 19 s on 16 vCPUs (AMD EPYC).", "Together these used 13 vCPU-minutes.", "Of these, the runs added for a study of the band edges with spin–orbit coupling (methods run: r²SCAN+SOC) used 5.1 vCPU-minutes.", "A calculation may also rest on runs that weren't added for it."]}}